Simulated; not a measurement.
{"formula": "MoSbO5", "space_group": "P2_1/c", "property": "effective masses", "method": {"name": "r²SCAN+U without spin–orbit coupling or phonons, as the bare bands' conductivity masses, averaged over each edge's carriers at 300 K", "program": "The DFT code and BoltzTraP2 26.3.1"}, "notes": ["A carrier's mass is the harmonic mean over directions.", "The distance to the next band is the least at one k-point, among the states within 0.1 eV of the edge.", "The masses are averaged over magnetic domains.", "Spin–orbit coupling on its heavy atoms can change the masses markedly.", "The moments are held in their order, which a real crystal may have lost at 300 K. Another order, even of nearly the same energy, can halve or double a heavy mass.", "These masses can depend strongly on the U, and with the same U two codes differed by a quarter in one of our tests. Real carriers in such a crystal may hop as small polarons, which are left out.", "The remaining notes are on the crystal's structure and ground state.", "The gap in r²SCAN+U may be too narrow, but a U on Mo or W can also open a gap in a crystal that is really a metal.", "r²SCAN+U can choose the wrong magnetic order, or give one to a crystal that really has none.", "A U can give moments to a compound with one d electron that really has none, as it does the metal SrVO₃, and VO₂, whose ions really pair."], "caution": "Some of these results are doubtful; see the notes after them.", "values": {"electron_mass_mₑ": 2.9, "electron_masses_by_direction_mₑ": {"at 16° from a": 2.1, "along b": 3.4, "at 16° from the normal to the ab plane": 3.9}, "electron_density_of_states_mass_mₑ": 4.5, "effective_density_of_conduction_states_at_300_K_per_cm3": 2.4e+20, "distance_to_the_next_conduction_band_of_its_spin_eV": 0.01, "hole_mass_mₑ": 14, "hole_masses_by_direction_mₑ": {"at 19° from a": 9.8, "along b": 17, "at 19° from the normal to the ab plane": 18}, "hole_density_of_states_mass_mₑ": 9.1, "effective_density_of_valence_states_at_300_K_per_cm3": 6.8e+20, "distance_to_the_next_valence_band_of_its_spin_eV": 0.0}, "structure": {"cell": {"a": 5.192, "b": 9.807, "c": 7.261, "beta": 108.63}, "sites": [["Mo", "4e", 0.0089, 0.0061, 0.2707], ["Sb", "4e", 0.425, 0.2436, 0.1174], ["O", "4e", 0.1359, 0.1055, 0.0908], ["O", "4e", 0.1648, 0.1015, 0.5116], ["O", "4e", 0.252, 0.6352, 0.8321], ["O", "4e", 0.3173, 0.5927, 0.2866], ["O", "4e", 0.3927, 0.1913, 0.8577]], "relaxed_in": "r²SCAN+U (U = 2.7 eV on Mo)", "starting_structure": "a calculated one from the Alexandria database"}, "ground_state": {"method": "r²SCAN+U", "program": "dft", "energy_above_hull_meV_per_atom": 89, "magnetic_order": "antiferromagnetic"}, "notes_on_the_results": {"notes": ["The magnetic cell is twice as large as the crystal's primitive cell. That folds the bands, so the next band can be the same one, brought from another wavevector.", "The remaining notes are on the crystal's structure and ground state.", "A U works against bonds between atoms of Mo or W, and favours moments in their place. In this crystal, atoms of Mo or W have moments, and their polyhedra share edges or faces. Not all such neighbours really bond. But if these do, their moments, their couplings and the gap may be false, and a form with shorter bonds may be more stable. An oxide may also seem much more stable than it is: of 36 with such moments, the U lowered the energy above the hull in 28, and by over 100 meV per atom in 11."], "on_the_method": {"known_error": "We have no test on magnets or on bands as narrow as its holes', whose masses depend strongly on the functional and the U, and whose real carriers often hop as small polarons."}}, "run_times": {"this_property": ["r²SCAN+U single point with band energies, 10 runs (56 atoms, 60 k-points, spin-polarised): from 39 s (bands at 2 k-points) to 5.5 min (bands at 160 k-points) on 16 vCPUs (AMD EPYC), summing to 35 min.", "BoltzTraP2, band interpolation and Boltzmann transport (56 atoms, 22 bands, 568 irreducible k-points): 8 s on 4 vCPUs (AMD EPYC).", "Together these used 9.4 vCPU-hours."]}}